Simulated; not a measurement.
{"formula": "LiEuGaF6", "space_group": "P-31c", "property": "refractive index and optical absorption", "method": {"name": "r²SCAN by independent particles, moved to HSE06's gap, without excitons, local fields, phonons or spin–orbit coupling", "program": "dft", "known_error": "We have no test on magnets, and in our tests on 54 other crystals with direct gaps over 1.2 eV, it missed the refractive index measured below the gap by 3% on average."}, "notes": ["The onsets share the error of HSE06's gap. In our tests on three rock-salt chalcogenides of divalent europium, HSE06's gap was 1 to 1.5 eV narrower than the measured one, and we have no test on its other compounds.", "The remaining notes are on the crystal's structure and ground state.", "r²SCAN can make the volume of a compound of divalent Eu 5% too small.", "Going by its formulas, the lowest mixture of competing phases holds more trivalent Eu than the crystal does. r²SCAN binds that ion too weakly, and so puts the crystal too low against that mixture, by up to about 30 meV per atom.", "r²SCAN puts europium's filled 4f states too high, so the real gap may be much wider than r²SCAN's.", "r²SCAN can choose the wrong magnetic order, or give one to a crystal that really has none."], "caution": "Some of these results are doubtful; see the notes after them.", "structure": {"cell": {"a": 5.144, "c": 10.447}, "sites": [["Li", "2c", "1/3", "2/3", 0.25], ["Eu", "2b", 0, 0, 0], ["Ga", "2d", "2/3", "1/3", 0.25], ["F", "12i", 0.0175, 0.3796, 0.6466]], "relaxed_in": "r²SCAN", "starting_structure": "a guess, made by putting other elements into another crystal's structure, and relaxing or resizing it with learned potentials"}, "values": {"refractive_index_at_long_wavelengths": 1.46, "electronic_permittivity": 2.15, "refractive_index_at_589_nm": 1.48, "refractive_index_at_589_nm_by_polarisation": {"across c": 1.48, "along c": 1.49}, "birefringence_at_long_wavelengths": 0.008, "birefringence_at_589_nm": 0.011, "abbe_number": null, "onset_of_direct_absorption_at_1_per_μm_eV": 4.35, "onset_above_band_gap_eV": 1.75, "onset_of_direct_absorption_at_10_per_μm_eV": 5.19, "direct_absorption_at_589_nm_per_μm": 0, "efficiency_of_an_ideal_solar_cell_0.5_μm_thick_by_direct_absorption_percent": 5.0}, "ground_state": {"method": "r²SCAN", "program": "dft", "energy_above_hull_meV_per_atom": 45, "magnetic_order": "ferromagnetic", "kind_of_order_is_decided_in_this_method": false}, "notes_on_the_results": {"notes": ["Every transition is moved up by 2.40 eV, which makes the least direct gap 2.60 eV, as in HSE06. That is also its band gap.", "The transition across r²SCAN's least direct gap, at Γ, is weak: its Kane energy 2|p|²/m is 0.01 eV, as a mean over polarisations (0.01 across c and 0.02 along c). That is summed over the 5 transitions within about 0.03 eV of the lowest. No transition at that point up to 3.0 eV higher has a mean Kane energy of 1 eV.", "Direct absorption that is under 1 per μm, but can still matter in a thick piece, begins at the least direct gap of 2.60 eV.", "Some polarisation reaches 1 per μm at 2.65 eV, but from 2.96 to 4.28 eV none does, and only at 4.38 eV do they all. By axis, it is first reached at 4.38 eV across c and 2.65 eV along c. In between, the strongest absorption falls back to 0.64 per μm, at 3.68 eV.", "Up to 10 eV, the mean ε₂, smoothed by 0.1 eV, has peaks of 1.4 at 5.4 eV and 0.27 at 7.8 eV.", "The mean index rises by 0.0265 from 656 to 486 nm, for an Abbe number of 18.2, which doesn't count, since the crystal absorbs at or near those wavelengths.", "Sunlight (AM1.5G) offers 5.1 mA/cm² above the band gap of 2.60 eV, of which a film 500 nm thick on a mirror, with no reflection at its front, absorbs 2.4. With only the radiative loss of a perfect absorber with that gap, a film's efficiency would be 5.0%. That is as uncertain as the absorption near the edge.", "The shift exceeds the gap that it corrects, so the strength of the absorption near the edge is uncertain. Where that absorption is strong, the index is uncertain too, even at long wavelengths. In a magnet one shift for all transitions is crude, and those within an ion's own shell, which colour many such crystals, are missing. r²SCAN misplaces the f levels of Eu, so the transitions from or to them are unreliable.", "A weaker band lies below the main absorption, and the onset at 1 per μm may be either's.", "The remaining notes are on the crystal's structure and ground state.", "The magnetic order is undecided, since the lowest states are too close to rank with confidence.", "The gap depends on the order: in r²SCAN and on the same k-points, another state, with opposed spins and no net moment, has a gap that is 0.10 eV wider."]}, "run_times": {"this_property": ["HSE06 single point (18 atoms, 32 k-points, spin-polarised): 39 s on 16 vCPUs (Intel Xeon).", "r²SCAN single point with independent-particle optics (18 atoms, 196 k-points, 159 bands, k·p interpolation between the k-points, spin-polarised): 52 s on 16 vCPUs (Intel Xeon).", "r²SCAN single point with independent-particle optics (18 atoms, 196 k-points, 1 k-point for the optics, 45 empty bands, spin-polarised): 31 s on 16 vCPUs (Intel Xeon).", "Together these used 33 vCPU-minutes."]}}